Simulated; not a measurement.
{"title": "As₂(g) → As₂*, on GaAs(001)-c(4×4)α", "sort": "adsorption of a growth species", "process": "epitaxy on GaAs from the vapour, or its doping, pretreatment or contamination", "equation": "As₂(g) → As₂*", "surface": "GaAs(001)-c(4×4)α: blocks of three Ga–As dimers on a whole layer of As. It is clean. In the equation, * marks a group on the surface.", "molecules": ["diarsenic"], "series": [{"series": "adsorption of a growth species, as the face changes (reaction: As₂(g) → As₂*; crystal: GaAs; cover: none)", "what_changes": "the face", "here": "(001)-c(4×4)α"}, {"series": "adsorption of a growth species, as the reaction changes (crystal: GaAs; face: (001)-c(4×4)α; cover: none)", "what_changes": "the reaction", "here": "As₂(g) → As₂*"}], "method": {"slab": "The slab has 8 atomic layers, and was built at the bulk's r²SCAN+rVV10 lattice constants. Its lowest two layers are held, as is the underside's ending of H on three dangling bonds in four. The top's reconstruction and cover were chosen, and weren't tested against others. For this record DFT relaxed all but the 28 held atoms of the slab's 74 (Ga₂₇As₃₅H₁₂), in a periodic cell of 11.30 by 11.30 Å at 90° (1.28 nm²) that is 25 Å high.", "dft": "Plane-wave PAW DFT in our DFT code, with a cutoff of 510 eV (around which the plane waves fade out), a 2×2 mesh of k-points shifted from Γ by 0.5 and 0.5 of a step, Gaussian smearing of 0.02 eV and a dipole correction. Each gas is one molecule in a box, at the same cutoff. Structures were converged on r²SCAN+rVV10's own forces, to 0.03 eV/Å unless a doubt says otherwise, by our optimiser, in which a learned potential only chooses the next point. Each energy is then a single point with a search for lower electronic states, magnetic ones included. The values in HSE06-D3(BJ), rev-vdW-DF2, RPBE and ωB97M-V are such single points on r²SCAN+rVV10's structures, and not those methods' own minima or saddles. RPBE has no dispersion term, so can put a state that dispersion binds, as it does a large adsorbed molecule, far too high.", "search": "Where a state's sites or forms were searched, that was done with the potential PET-MAD (PET-MAD-S 1.6, learned from r²SCAN without spin), with D3(BJ) added. DFT relaxed the lowest few, and its lowest is given, passing over any that were seen to have split or swapped atoms. A lower form may exist. The potential also began with the molecule inside the surface's bonds, and from the forms that like molecules took on like faces."}, "known_errors": ["This sort of step hasn't been checked against measurements. Where 17 of our saddles' energies from the gas were set against experiments, mostly for small molecules on silicon and metals, r²SCAN+rVV10 was off by 0.38 eV on average (70% of their mean size), and too low in 16. On the same structures the error was 0.30 eV (55%) in rev-vdW-DF2, 0.28 eV (51%) in RPBE.", "On our structures, mostly of non-metals, VASP's single points repeated 133 of r²SCAN+rVV10's barriers to 0.008 eV on average (1% of their mean size), and 159 reaction energies to 0.012 eV (1%). A finer k-mesh moved such values by under 0.01 eV on average (under 1%), and by 0.17 eV at most.", "Energies are electronic ones, extrapolated to no smearing, with no zero-point, thermal or entropy terms and no spin–orbit coupling. They hold for this slab and coverage, and the slab's size wasn't varied for this case."], "doubts": ["Some of these results are doubtful; see the notes after them."], "values": [{"quantity": "adsorption energy", "definition": "The energy with the molecule in the lowest place that was found, less that of the surface and the molecule apart, so it's negative where it binds. No path from the gas was calculated.", "eV": {"r²SCAN+rVV10": -2.13, "HSE06-D3(BJ)": -2.46, "rev-vdW-DF2": -1.89, "RPBE": -1.25}, "agreement": "The slab's 3 methods with dispersion agree on the sign, and span 0.57 eV, or 27% of r²SCAN+rVV10's value. RPBE, without dispersion, has the same sign as r²SCAN+rVV10."}], "states": {"about": "All of these are r²SCAN+rVV10's, unless a key names another method. An atom's number is its place in the cell, and a bonded neighbour is any atom within about 1.3 times the sum of the covalent radii, which at a saddle can be a mere contact. Bader's charges are left out where their basins were doubtful, and on a slab with covalent bonds between like atoms, where their signs can mislead. Löwdin's are on another scale, and are too positive by the electrons that their orbitals miss, as their mean shows. A slab's gap and edges are those of the whole thin slab at its k-points, surface states and underside included, so they aren't the material's own. Those points omit Γ, so they can overstate even the slab's gap, and serve only to compare states. Where a molecule has no bound empty level, its LUMO is a state of its box. The dipole is the whole cell's, and is positive where its positive end is on top.", "each": [{"state": "the surface", "formula": "Ga₂₇As₃₅H₁₂", "forms_relaxed_by_dft": 1, "loewdin_charges_e": {"mean of all atoms": 0.03}, "gap_eV": {"r²SCAN+rVV10": 1.16, "HSE06-D3(BJ)": 1.6}, "band_edges_from_the_vacuum_eV": {"r²SCAN+rVV10": {"highest_filled": -4.94, "lowest_empty": -3.79}, "HSE06-D3(BJ)": {"highest_filled": -5.14, "lowest_empty": -3.54}}, "dipole_e_Å": -0.17}, {"state": "As₂ in the gas", "formula": "As₂", "bonded_neighbours_Å": {"As1": "As2 2.09", "As2": "As1 2.09"}, "loewdin_charges_e": {"As1": 0.06, "As2": 0.06, "mean of all atoms": 0.06}, "homo_lumo_gap_eV": {"r²SCAN+rVV10": 3.47, "HSE06-D3(BJ)": 4.04}}, {"state": "As₂ on the surface", "formula": "Ga₂₇As₃₇H₁₂", "forms_relaxed_by_dft": 10, "bonded_neighbours_Å": {"As75": "Ga2 2.45, As3 2.50, As76 2.51", "As76": "Ga4 2.41, As75 2.51, As6 2.52"}, "loewdin_charges_e": {"As75": 0.0, "As76": 0.01, "mean of all atoms": 0.03}, "gap_eV": {"r²SCAN+rVV10": 1.26, "HSE06-D3(BJ)": 1.7}, "band_edges_from_the_vacuum_eV": {"r²SCAN+rVV10": {"highest_filled": -5.01, "lowest_empty": -3.76}, "HSE06-D3(BJ)": {"highest_filled": -5.21, "lowest_empty": -3.51}}, "dipole_e_Å": -0.2, "positions_Å": "Ga2 8.93 3.39 16.45; As3 11.38 6.10 16.78; Ga4 6.27 6.09 16.47; As6 8.81 8.65 16.78; As75 9.58 5.02 18.15; As76 7.82 6.80 18.19"}]}, "notes_on_the_results": {"doubts": ["With the molecule on it, the slab's own Ga2–As3 and Ga4–As6 parted, so the adsorption energy includes that opening."]}, "run_times": ["relaxations with the learned potential PET-MAD and D3(BJ), 3 runs (76 atoms): 31 to 217 s each on 8 vCPUs (AMD EPYC, Intel Xeon).", "r²SCAN+rVV10 relaxation in our DFT code, with the learned potential PET-MAD choosing the steps, 11 runs (74 to 76 atoms): 116 to 410 s each on 16 vCPUs (AMD EPYC 9755, Intel Xeon, Intel Xeon 6975P-C).", "r²SCAN+rVV10 single point in our DFT code, with a search for lower electronic states, 11 runs (74 to 76 atoms): 168 to 762 s each on 16 vCPUs (AMD EPYC, Intel Xeon).", "rev-vdW-DF2 single point in our DFT code, with a search for lower electronic states, 2 runs (74 to 76 atoms): 159 to 257 s each on 16 vCPUs (Intel Xeon).", "RPBE single point in our DFT code, with a search for lower electronic states, 2 runs (74 to 76 atoms): 116 to 168 s each on 16 vCPUs (Intel Xeon).", "HSE06-D3(BJ) single point in our DFT code, with a search for lower electronic states (74 atoms): 1,137 s on 16 vCPUs (Intel Xeon).", "r²SCAN+rVV10 relaxation of a molecule in our DFT code, with the learned potential PET-MAD choosing the steps (2 atoms): 14 s on 8 vCPUs (AMD EPYC).", "r²SCAN+rVV10 single point of a molecule in our DFT code, with a search for lower electronic states (2 atoms): 20 s on 8 vCPUs (AMD EPYC).", "rev-vdW-DF2 single point of a molecule in our DFT code, with a search for lower electronic states (2 atoms): 10 s on 8 vCPUs (AMD EPYC).", "RPBE single point of a molecule in our DFT code, with a search for lower electronic states (2 atoms): 8 s on 8 vCPUs (AMD EPYC).", "HSE06-D3(BJ) single point of a molecule in our DFT code, with a search for lower electronic states (2 atoms): 11 s on 8 vCPUs (AMD EPYC).", "ωB97M-V single point of a molecule in our DFT code, with a search for lower electronic states (2 atoms): 32 s on 8 vCPUs (AMD EPYC).", "HSE06-D3(BJ) single point in our DFT code, with a search for lower electronic states (76 atoms): 25 s on one H100.", "ωB97M-V single point in our DFT code, with a search for lower electronic states (76 atoms): 53 s on one H100."]}